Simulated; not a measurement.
{"series": "dissociative adsorption, as the site's atoms change (reaction: SiH₃CH₃(g) → SiH₃* + CH₃*; crystal: Ge; face: (001)-2×1; cover of the other sites: H; site: the two atoms of one dimer)", "what_changes": "the site's atoms", "about": "These values are gathered from the members' own records, and the series may have further members that aren't given here. A pair of members is compared in the methods that have both. The methods disagree on it if two put it in opposite orders, each by more than any stated margin, and it's otherwise too close to tell if one is within that margin. Signs are counted likewise. A percentage is null where the mean size is within the margin. Agreement between methods doesn't show that they're right.", "quantities": [{"quantity": "the adsorption energy, in eV", "methods_and_checks": ["Plane-wave PAW DFT on slabs in the DFT code, with no zero-point terms. A learned potential proposed the structures, r²SCAN+rVV10 converged them, and any other method is a single point on those. This sort of step missed our check against measurements. Against 3 measured activation energies of hydrides' and HCl's sticking on Si(001) and Ge(001), with zero-point terms added and the lowest of our mechanisms for each, r²SCAN+rVV10 was off by 0.33 eV on average (98% of their mean size), and too low in each. On the same structures the error was 0.26 eV (77%) in HSE06-D3(BJ), 0.21 eV (62%) in rev-vdW-DF2, 0.19 eV (57%) in RPBE. An apparent activation energy of sticking is only a rough measure of the saddle's energy from the gas. RPBE has no dispersion term, so can put a state that dispersion binds, as it does a large adsorbed molecule, far too high. The methods' agreement is therefore also counted without it. A value “on a cluster” is a hybrid's on the slab, corrected to the named method on a cluster that is cut from it, and so isn't independent of that hybrid's."], "members": [{"member": "at the two atoms of one dimer (bare Ge and bare Ge)", "r²SCAN+rVV10": -0.49, "HSE06-D3(BJ)": -0.61, "rev-vdW-DF2": -0.44, "RPBE": 0.17, "ωB97M-V on a cluster": -0.57}, {"member": "at the two atoms of one dimer (bare Ge and bare Sn)", "r²SCAN+rVV10": -0.51, "HSE06-D3(BJ)": -0.63, "rev-vdW-DF2": -0.42, "RPBE": 0.24, "ωB97M-V on a cluster": -0.59}], "agreement": {"margin": 0.03, "all methods but RPBE and ωB97M-V on a cluster": {"on_each_member's_sign": {"agree": 2, "disagree": 0}, "on_each_pair's_order": {"agree": 0, "disagree": 0, "too_close_to_tell": 1}}, "all methods": {"on_each_member's_sign": {"agree": 0, "disagree": 2}, "on_each_pair's_order": {"agree": 0, "disagree": 0, "too_close_to_tell": 1}}, "HSE06-D3(BJ) against r²SCAN+rVV10": {"on_each_member's_sign": {"agree": 2, "disagree": 0}, "on_each_pair's_order": {"agree": 0, "disagree": 0, "too_close_to_tell": 1}, "mean_difference": -0.12, "mean_absolute_difference_as_percent_of_the_mean_size": 24.0, "mean_absolute_difference_in_changes_between_members_as_percent_of_their_mean_size": null}, "rev-vdW-DF2 against r²SCAN+rVV10": {"on_each_member's_sign": {"agree": 2, "disagree": 0}, "on_each_pair's_order": {"agree": 0, "disagree": 0, "too_close_to_tell": 1}, "mean_difference": 0.07, "mean_absolute_difference_as_percent_of_the_mean_size": 14.0, "mean_absolute_difference_in_changes_between_members_as_percent_of_their_mean_size": null}, "RPBE against r²SCAN+rVV10": {"on_each_member's_sign": {"agree": 0, "disagree": 2}, "on_each_pair's_order": {"agree": 0, "disagree": 0, "too_close_to_tell": 1}, "mean_difference": 0.705, "mean_absolute_difference_as_percent_of_the_mean_size": 141.0, "mean_absolute_difference_in_changes_between_members_as_percent_of_their_mean_size": null}, "ωB97M-V on a cluster against r²SCAN+rVV10": {"on_each_member's_sign": {"agree": 2, "disagree": 0}, "on_each_pair's_order": {"agree": 0, "disagree": 0, "too_close_to_tell": 1}, "mean_difference": -0.08, "mean_absolute_difference_as_percent_of_the_mean_size": 16.0, "mean_absolute_difference_in_changes_between_members_as_percent_of_their_mean_size": null}}}, {"quantity": "the reaction energy, in eV", "methods_and_checks": ["Plane-wave PAW DFT on slabs in the DFT code, with no zero-point terms. A learned potential proposed the structures, r²SCAN+rVV10 converged them, and any other method is a single point on those. This sort of step missed our check against measurements. Against 3 measured activation energies of hydrides' and HCl's sticking on Si(001) and Ge(001), with zero-point terms added and the lowest of our mechanisms for each, r²SCAN+rVV10 was off by 0.33 eV on average (98% of their mean size), and too low in each. On the same structures the error was 0.26 eV (77%) in HSE06-D3(BJ), 0.21 eV (62%) in rev-vdW-DF2, 0.19 eV (57%) in RPBE. An apparent activation energy of sticking is only a rough measure of the saddle's energy from the gas. RPBE has no dispersion term, so can put a state that dispersion binds, as it does a large adsorbed molecule, far too high. The methods' agreement is therefore also counted without it. A value “on a cluster” is a hybrid's on the slab, corrected to the named method on a cluster that is cut from it, and so isn't independent of that hybrid's."], "members": [{"member": "at the two atoms of one dimer (bare Ge and bare Ge)", "r²SCAN+rVV10": -1.57, "HSE06-D3(BJ)": -1.7, "rev-vdW-DF2": -1.21, "RPBE": -0.78, "ωB97M-V on a cluster": -1.66}, {"member": "at the two atoms of one dimer (bare Ge and bare Sn)", "r²SCAN+rVV10": -1.28, "HSE06-D3(BJ)": -1.41, "rev-vdW-DF2": -0.93, "RPBE": -0.54}], "agreement": {"margin": 0.03, "all methods but RPBE and ωB97M-V on a cluster": {"on_each_member's_sign": {"agree": 2, "disagree": 0}, "on_each_pair's_order": {"agree": 1, "disagree": 0}}, "all methods": {"on_each_member's_sign": {"agree": 2, "disagree": 0}, "on_each_pair's_order": {"agree": 1, "disagree": 0}}, "HSE06-D3(BJ) against r²SCAN+rVV10": {"on_each_member's_sign": {"agree": 2, "disagree": 0}, "on_each_pair's_order": {"agree": 1, "disagree": 0}, "mean_difference": -0.13, "mean_absolute_difference_as_percent_of_the_mean_size": 9.1, "mean_absolute_difference_in_changes_between_members_as_percent_of_their_mean_size": 0.0}, "rev-vdW-DF2 against r²SCAN+rVV10": {"on_each_member's_sign": {"agree": 2, "disagree": 0}, "on_each_pair's_order": {"agree": 1, "disagree": 0}, "mean_difference": 0.355, "mean_absolute_difference_as_percent_of_the_mean_size": 24.9, "mean_absolute_difference_in_changes_between_members_as_percent_of_their_mean_size": 3.4}, "RPBE against r²SCAN+rVV10": {"on_each_member's_sign": {"agree": 2, "disagree": 0}, "on_each_pair's_order": {"agree": 1, "disagree": 0}, "mean_difference": 0.765, "mean_absolute_difference_as_percent_of_the_mean_size": 53.7, "mean_absolute_difference_in_changes_between_members_as_percent_of_their_mean_size": 17.2}}}]}